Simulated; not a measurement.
{"formula": "MnSnTeO6", "space_group": "P321", "property": "refractive index and optical absorption", "method": {"name": "r²SCAN+U by independent particles, moved to HSE06's gap, without excitons, local fields, phonons or spin–orbit coupling", "program": "dft", "known_error": "We have no test on magnets, and in our tests on 54 other crystals with direct gaps over 1.2 eV, it missed the refractive index measured below the gap by 3% on average."}, "notes": ["In a magnet one shift for all transitions is crude, and those within an ion's own shell, which colour many such crystals, are missing. If p, d or f levels of Te form a band edge, spin–orbit coupling mixes them, which can brighten a weak or forbidden transition, though not one that parity forbids, and can shrink the spread between polarisations.", "The onsets share the error of HSE06's gap. In our tests on eight chalcogenides of divalent manganese, HSE06 missed the measured gap by 0.3 eV on average, and was about 1 eV too narrow in the one oxide.", "The remaining notes are on the crystal's structure and ground state.", "In our tests on oxides of divalent Mn or Ni, the gap in r²SCAN with a U was mostly too narrow, by up to 1.8 eV.", "r²SCAN+U can choose the wrong magnetic order, or give one to a crystal that really has none."], "caution": "Some of these results are doubtful; see the notes after them.", "structure": {"cell": {"a": 8.827, "c": 4.809}, "sites": [["Mn", "3e", 0.3722, 0, 0], ["Sn", "3f", 0.7006, 0, 0.5], ["Te", "1a", 0, 0, 0], ["Te", "2d", "1/3", "2/3", 0.4913], ["O", "6g", 0.0951, 0.2073, 0.2249], ["O", "6g", 0.1254, 0.5908, 0.2712], ["O", "6g", 0.2243, 0.4548, 0.7144]], "relaxed_in": "r²SCAN+U (U = 1.7 eV on Mn)", "starting_structure": "a calculated one from the Open Quantum Materials Database"}, "values": {"refractive_index_at_long_wavelengths": 1.95, "electronic_permittivity": 3.81, "refractive_index_at_589_nm": 2.0, "refractive_index_at_589_nm_by_polarisation": {"across c": 2.02, "along c": 1.98}, "birefringence_at_long_wavelengths": 0.036, "birefringence_at_589_nm": 0.035, "abbe_number": null, "onset_of_direct_absorption_at_1_per_μm_eV": 3.11, "onset_above_band_gap_eV": 1.06, "onset_of_direct_absorption_at_10_per_μm_eV": 4.33, "direct_absorption_at_589_nm_per_μm": 0.0068, "efficiency_of_an_ideal_solar_cell_0.5_μm_thick_by_direct_absorption_percent": 5.2}, "ground_state": {"method": "r²SCAN+U", "program": "dft", "energy_above_hull_meV_per_atom": 0, "magnetic_order": "ferrimagnetic", "kind_of_order_is_decided_in_this_method": false}, "notes_on_the_results": {"notes": ["Every transition is moved up by 0.90 eV, which makes the least direct gap 2.05 eV, as in HSE06. That is also its band gap.", "The transition across r²SCAN+U's least direct gap, at Γ, is forbidden or nearly so: its Kane energy 2|p|²/m is under 0.01 eV. The first transition at that point whose mean Kane energy is 1 eV or more lies 1.91 eV higher.", "Direct absorption that is under 1 per μm, but can still matter in a thick piece, begins at the least direct gap of 2.05 eV.", "Some polarisation reaches 1 per μm at 3.07 eV, and at 3.16 eV all of them do, a spread of 0.09 eV. By axis, it is first reached at 3.13 eV across c and 3.08 eV along c.", "Up to 9 eV, the mean ε₂, smoothed, has peaks of 1.3 at 4.5 eV and 1.9 at 5.9 eV.", "Light of 589 nm lies above the direct gap, so the index there is the real part of a complex one, which we haven't tested and which can change fast with the wavelength. The mean index rises by 0.0459 from 656 to 486 nm, for an Abbe number of 21.9, which doesn't count, since the crystal absorbs at or near those wavelengths.", "Sunlight (AM1.5G) offers 13.4 mA/cm² above the band gap of 2.05 eV, of which a film 500 nm thick on a mirror, with no reflection at its front, absorbs 3.3. With only the radiative loss of a perfect absorber with that gap, a film's efficiency would be 5.2%.", "The order of its spins splits polarisations that the given structure makes alike, so the spread of the onsets is unsure, and the birefringence may owe something to that order.", "The remaining notes are on the crystal's structure and ground state.", "The magnetic order is undecided, since the lowest states are too close to rank with confidence.", "The gap depends on the order: in r²SCAN+U and on the same k-points, another state, with opposed spins and no net moment, has a gap that is 0.23 eV wider."]}, "run_times": {"this_property": ["HSE06 single point with band energies (27 atoms, 36 k-points, bands at 4 k-points, spin-polarised): 2.5 min on 16 vCPUs (AMD EPYC).", "r²SCAN+U single point with independent-particle optics, 2 runs (27 atoms, 144 k-points, spin-polarised): 2.2 min (1 k-point for the optics, 49 empty bands) and 32 min (89 empty bands) on 16 vCPUs (AMD EPYC).", "Together these used 9.8 vCPU-hours."]}}